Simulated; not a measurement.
{"formula": "Ca6In2O", "space_group": "Fm-3m", "property": "core-level binding energy in X-ray photoemission", "of": {"line": "O 1s"}, "method": {"name": "HSE06 without the valence electrons' spin–orbit coupling, with a core electron lifted to the Fermi level on one atom in a supercell of 36 atoms, and the valence electrons relaxed (ΔSCF)", "program": "dft", "known_error": "In our tests without moments, this calculation in HSE06 missed 25 measured lines of B to Ti by 0.45 eV on average, mostly on the low side."}, "notes": ["The spins were started in the crystal's ferromagnetic order.", "The energies are the calculation's own, with no measured line to set their scale. In the supercell, the DFT code's search for a lower state of the electrons was off. Satellites, vibrations and surfaces are left out.", "The remaining notes are on the crystal's structure and ground state.", "r²SCAN can give a metal moments that are too large, or that the real one lacks, and can choose the wrong order."], "caution": "Some of these results are doubtful; see the notes after them.", "structure": {"cell": {"a": 9.946}, "sites": [["Ca", "24e", 0.2406, 0, 0], ["In", "8c", 0.25, 0.25, 0.25], ["O", "4a", 0, 0, 0]], "relaxed_in": "r²SCAN", "starting_structure": "a calculated one from the Alexandria database"}, "values": {"binding_energy_from_the_fermi_level_eV": 529.83, "counted_from": "the Fermi level"}, "ground_state": {"method": "r²SCAN", "program": "dft", "energy_above_hull_meV_per_atom": 46, "magnetic_order": "ferromagnetic", "kind_of_order_is_decided_in_this_method": false}, "notes_on_the_results": {"notes": ["The same calculation in plain r²SCAN gives 530.52 eV. Part of that difference is the core's own, and alike in all of the element's crystals.", "The DFT code warns that with the hole the electrons may not have ended in the intended state or in the lowest, so that energy is less sure."]}, "run_times": {"this_property": ["HSE06 single point (9 atoms, 128 k-points, spin-polarised): 40 s on 16 vCPUs (AMD EPYC).", "HSE06 ΔSCF core-level binding energy from a ground state and a core-hole run (36 atoms, 32 k-points, spin-polarised): 20 min on 32 vCPUs (AMD EPYC).", "r²SCAN single point (9 atoms, 128 k-points, spin-polarised): 10 s on 4 vCPUs (AMD EPYC).", "r²SCAN ΔSCF core-level binding energy from a ground state and a core-hole run (36 atoms, 32 k-points, spin-polarised): 5.2 min on 16 vCPUs (AMD EPYC).", "Together these used 12 vCPU-hours."]}}